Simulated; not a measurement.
{"formula": "Sr2Fe3O3S2", "space_group": "Pbam", "property": "refractive index and optical absorption", "method": {"name": "r²SCAN by independent particles, moved to HSE06's gap, without excitons, local fields, phonons or spin–orbit coupling", "program": "dft", "known_error": "We have no test on magnets, and in our tests on 54 other crystals with direct gaps over 1.2 eV, it missed the refractive index measured below the gap by 3% on average."}, "notes": ["The onsets share the error of HSE06's gap. In our tests on 44 magnetic insulators of 3d metals, HSE06 missed the measured gap, mostly an edge of absorption, by 0.7 eV on average, and was usually too wide.", "The remaining notes are on the crystal's structure and ground state.", "r²SCAN can choose the wrong magnetic order, or give one to a crystal that really has none.", "r²SCAN puts the magnetic metals Cr, Fe and Co too low in energy beside many of their compounds, so this crystal's energy above the hull may be too high."], "caution": "Some of these results are doubtful; see the notes after them.", "structure": {"cell": {"a": 7.653, "b": 9.904, "c": 3.922}, "sites": [["Sr", "4g", 0.0909, 0.3417, 0], ["Fe", "2a", 0, 0, 0], ["Fe", "4h", 0.2469, 0.5851, 0.5], ["O", "2d", 0, 0.5, 0.5], ["O", "4g", 0.2325, 0.091, 0], ["S", "4h", 0.1008, 0.8404, 0.5]], "relaxed_in": "r²SCAN", "starting_structure": "a calculated one from the Open Quantum Materials Database"}, "values": {"refractive_index_at_long_wavelengths": 2.3, "electronic_permittivity": 5.28, "refractive_index_at_589_nm": 2.41, "refractive_index_at_589_nm_by_polarisation": {"along a": 2.44, "along b": 2.4, "along c": 2.39}, "birefringence_at_long_wavelengths": 0.026, "birefringence_at_589_nm": 0.058, "abbe_number": 13, "onset_of_direct_absorption_at_1_per_μm_eV": 3.12, "onset_above_band_gap_eV": 0.03, "onset_of_direct_absorption_at_10_per_μm_eV": 3.14, "direct_absorption_at_589_nm_per_μm": 0, "efficiency_of_an_ideal_solar_cell_0.5_μm_thick_by_direct_absorption_percent": 3.3}, "ground_state": {"method": "r²SCAN", "program": "dft", "energy_above_hull_meV_per_atom": 74, "magnetic_order": "antiferromagnetic"}, "notes_on_the_results": {"notes": ["Every transition is moved up by 2.31 eV, which makes the least direct gap 3.12 eV, as in HSE06. The band gap in HSE06 is 3.09 eV, and without phonons nothing is absorbed between the two.", "The transition across r²SCAN's least direct gap is weak: its Kane energy 2|p|²/m is 0.07 eV, as a mean over polarisations (0.21 along a, 0.01 along b and 0.00 along c). No transition at that point up to 3.0 eV higher has a mean Kane energy of 1 eV. But absorption is strong just above that gap, so the transition across the least direct gap doesn't describe the edge.", "The polarisations' onsets lie close together: their spread, from where one reaches 1 per μm to where all do, is 0.05 eV.", "Up to 10 eV, the mean ε₂, smoothed, has peaks of 3.0 at 3.2 eV and 5.3 at 6.5 eV.", "Sunlight (AM1.5G) offers 1.4 mA/cm² above the band gap of 3.09 eV, of which a film 500 nm thick on a mirror, with no reflection at its front, absorbs 1.3. With only the radiative loss of a perfect absorber with that gap, a film's efficiency would be 3.3%. That is as uncertain as the absorption near the edge.", "The shift exceeds the gap that it corrects, so the strength of the absorption near the edge is uncertain. Where that absorption is strong, the index is uncertain too, even at long wavelengths. In a magnet one shift for all transitions is crude, and those within an ion's own shell, which colour many such crystals, are missing. Its magnetic order, with its orbitals, has less symmetry than the given structure, and so adds to any difference between polarisations. Domains, or warmth, would average that part out.", "The order of its spins splits polarisations that the given structure makes alike, so the spread of the onsets is unsure, and the birefringence may owe something to that order.", "The remaining notes are on the crystal's structure and ground state.", "In its magnetic order, a distortion shifts atoms by up to 0.08 Å, which is averaged out in the structure that is given.", "Without a U, the gap in r²SCAN of a compound with moments on an open d shell can be several times too narrow."]}, "run_times": {"this_property": ["HSE06 single point with band energies (40 atoms, 16 k-points, bands at 4 k-points, spin-polarised): 2.8 min on 32 vCPUs (AMD EPYC).", "r²SCAN single point with independent-particle optics, 2 runs (40 atoms, 60 k-points, spin-polarised): 1.8 min (1 k-point for the optics, 152 empty bands) and 80 min (225 empty bands) on 16 vCPUs (AMD EPYC).", "Together these used 23 vCPU-hours."]}}